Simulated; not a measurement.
{"formula": "WPd6Ag", "space_group": "P4/mmm", "property": "orbital make-up of the electronic states", "method": {"name": "r²SCAN, with Löwdin's projections of the states", "program": "our DFT code", "known_error": "In our tests on 61 crystals, our DFT code and VASP agreed within 0.05 eV on a centre and 1 point on a share nine times in ten, but another choice of orbitals often changes a share by 10 to 60% of itself, and typically moves a centre by 0.1 eV, or by 0.3 for an early metal's d and 0.7 for a metal's p."}, "notes": ["Our DFT code projects the states on free atoms' orbitals, made orthogonal by Löwdin's method, and our own script averages over energy, so counts and shares are approximate.", "A shell's centre is the mean energy of the middle 80% of its filled states, over all its element's atoms, and its marks are the means around their 10% and 90% points. Its count includes its share of the bonds, so a formally empty shell has one too.", "Energies are from the Fermi level, and states are counted down to −12 eV, or −17 for W 5d. A shell may have gaps between its marks, so its centre is a mean and needn't be a level. Weight in a distant band can pull a mark far out, and the centre too.", "Densities of states are of both spins, and are converged to about 5%, except beside narrow peaks and in dips. Those at the Fermi level are averaged over about 0.1 eV, so beside a steep edge they take in its tail.", "The rest of the states lies in shells that aren't named, such as most elements' outer s, or in no orbital, as between the atoms. Most metals' empty p shells aren't projected on, so their neighbours' counts and shares take in part of that weight.", "These states are calculated without spin–orbit coupling, which would split W 5d."], "values": {"filled_shells": {"W 5d": {"electrons_per_atom": 4.6, "centre_eV": -3.58, "lower_mark_eV": -5.7, "upper_mark_eV": -0.7}, "Pd 4d": {"electrons_per_atom": 9.3, "centre_eV": -3.01, "lower_mark_eV": -5.3, "upper_mark_eV": -0.9}, "Ag 4d": {"electrons_per_atom": 9.8, "centre_eV": -4.22, "lower_mark_eV": -5.4, "upper_mark_eV": -2.0}}, "states_at_the_fermi_level_per_eV_per_atom": 0.33, "mean_states_per_eV_per_atom_in_ranges_from_the_fermi_level": {"−1.5 to 0 eV": 1.09, "−0.3 to 0 eV": 0.53, "0 to 0.3 eV": 0.34, "0 to 1.5 eV": 0.68}, "shares_at_the_fermi_level_percent": {"Pd 4d": 49, "W 5d": 28, "Ag 4d": 5, "the rest": 19}, "states_at_the_fermi_level_per_eV_per_atom_of_its_element": {"W 5d": 0.73, "Pd 4d": 0.21, "Ag 4d": 0.13}}, "structure": {"cell": {"a": 3.936, "c": 7.821}, "sites": [["W", "1a", 0, 0, 0], ["Pd", "1c", 0.5, 0.5, 0], ["Pd", "1d", 0.5, 0.5, 0.5], ["Pd", "4i", 0, 0.5, 0.2364], ["Ag", "1b", 0, 0, 0.5]], "relaxed_in": "r²SCAN", "starting_structure": "a calculated one from the Alexandria database"}, "ground_state": {"method": "r²SCAN", "program": "our DFT code", "energy_above_hull_meV_per_atom": 9, "magnetic_order": "none"}, "notes_on_the_results": {"notes": ["Within 1.5 eV of the Fermi level the density of states, per eV and atom and averaged over about 0.1 eV, is highest (1.65) at the lower end of that range. Within 1.5 eV of the Fermi level it is lowest (0.32) at +0.10 eV."]}, "run_times": {"this_property": ["Our DFT code, r²SCAN single point with density of states (8 atoms, 405 k-points, 2,601-point k-mesh for the density of states): 15 s on 16 vCPUs (AMD EPYC)."]}}